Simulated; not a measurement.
{"property": "adsorption energy", "adsorbate": "aniline", "adsorbate_name": "aniline", "adsorbate_formula": "C6H7N", "surface": "Ru(0001), with a full layer of H in fcc hollows", "series": ["Adsorption of ammonia and the primary amines, RNH2, on Ru(0001), with a full layer of H in fcc hollows, changing the group R", "Adsorption of substituted benzenes on Ru(0001), with a full layer of H in fcc hollows, changing the substituent", "Adsorption of aniline on Ru(0001), changing how the surface is ended"], "definition": "The energy of the slab with one adsorbate, less those of the relaxed clean slab and the free adsorbate, so that a negative one means binding. It has no zero-point, thermal or spin–orbit term.", "method": "Plane-wave PAW DFT, with a dipole correction and Gaussian smearing of 0.2 eV, extrapolated to none. r²SCAN+rVV10 relaxed the slabs at a cutoff of 570 eV with a shifted 2×2 mesh, and their energies are single points with a shifted 3×3 mesh. rev-vdW-DF2 and vdW-DF2 each relaxed the lowest structure and its references again, with no search of its own (so a looser form may be lower in it) and with the slab scaled to its own lattice, at 510 eV (570 for vdW-DF2). The free adsorbate is in a box, at Γ with 0.01 eV of smearing, relaxed from a conformer that the learned potential OrbMol chose. The DFT code's cutoffs are the middle of a smooth edge, and its single points have its search for lower electronic states. The slab's runs have no spin.", "slab": "The slab was cut from the bulk crystal, with 4 atomic layers. The lowest 2 are held at the bulk's places. Its cell has 64 Ru and 16 H, and one adsorbate on one side, which is 0.99 per nm².", "search": "The learned potential PET-MAD with D3 and another learned potential proposed poses from 240 starts and 54 further moves. DFT took a few steps in 10 trials, and went on to relax 4. The search was for the whole molecule, and didn't look for its reactions, whose products may lie much lower. Starts were put in contact, so a barrier may lie between the gas and a structure here.", "known_errors": "This sort of face wasn't checked against measurements. On others r²SCAN+rVV10 mostly bound small adsorbates too strongly, with mean errors of 23% for atoms, radicals and CO on bare metals, 31% for other molecules there and 41% on bare conducting compounds. Against the RPA on its own structures, on Cu, Ru, Mo and TiN, r²SCAN+rVV10 bound molecules more strongly by 0.42 eV on average (44%, in 38 cases), and atoms and radicals by 0.45 eV (12%, in 17). rev-vdW-DF2 did so by 21% and 13%. In 70 random cases, two searches that were at least as thorough as this one differed by over 0.05 eV in five (by up to 1.2 eV, or about 50%), and in a sixth only one of them found a minimum with the molecule whole. So a lower structure is missed in a few per cent or more. In 25 cases, 1.3 to 2 times the area moved the energy by 0.02 eV on average (1%), and 0.19 at most. On ten metallic faces two more held layers moved CO's and O's energies by 0.06 eV on average (2%), and by 0.13 at most.", "adsorption_energy_eV": {"r²SCAN+rVV10": -0.82, "rev-vdW-DF2": -0.69, "vdW-DF2": -0.6}, "agreement": "The 3 functionals agree on the sign. They span 0.22 eV, or 27% of r²SCAN+rVV10's value.", "log10_of_the_desorption_rate_per_s": {"about": "Only an estimate, which takes the binding energy for the barrier. Its prefactor of 1e16 per second is assumed, and could be off by two or three powers of ten. Each 0.1 eV of error in the energy is about another, and r²SCAN+rVV10 mostly binds too strongly, so the true rate is probably higher, and may lie outside the range. A reaction may come first.", "150 °C": {"r²SCAN+rVV10": 6, "range_over_the_functionals": [6, 9]}, "300 °C": {"r²SCAN+rVV10": 9, "range_over_the_functionals": [9, 11]}}, "in_r²SCAN+rVV10": {"geometry": {"about": "A bond here is a distance within 0.4 Å of the sum of two covalent radii, or 0.3 Å with H.", "binding": "No atom of it is within bonding distance of the surface, and it has no ordinary hydrogen bond.", "pair_that_comes_nearest_to_a_bond_ang": {"adsorbate C to surface Ru": 3.58}, "height_of_its_lowest_N_over_the_outermost_Ru_ang": 3.52, "its_most_changed_bonds_free_and_adsorbed_ang": {"C–N": [[1.39, 1.374]]}, "largest_move_in_the_slab_but_for_H_ang": {"Ru": 0.01}, "shortest_distance_to_its_periodic_images_ang": 5.46}, "parts_of_the_energy_eV": {"straining_the_slab": 0.01, "straining_the_adsorbate": 0.01, "between_its_periodic_images_without_the_slab": 0.0, "joining_the_two_in_those_shapes": -0.84}, "rVV10's_term_within_the_whole_eV": -0.53, "bader_charges_e": {"net_on_the_adsorbate's_atoms": 0.12}, "dipole_of_the_free_adsorbate_debye": 1.7, "work_function_clean_and_covered_eV": [5.08, 4.82], "d_band_centre_of_the_clean_site_from_the_fermi_level_eV": {"Ru": -1.82}, "structure": {"about": "In Å, from the slab's nearest atom, with z along the outward normal.", "cell_ang": [[10.788, 0.0, 0.0], [-5.394, 9.343, 0.0], [0.0, 0.0, 28.0]], "adsorbate": ["N 0.20 -1.44 2.50", "C 1.40 -0.76 2.53", "C 2.62 -1.45 2.56", "C 3.81 -0.76 2.64", "C 3.83 0.63 2.67", "C 2.62 1.32 2.63", "C 1.42 0.64 2.56", "H -0.61 -0.94 2.18", "H 0.23 -2.40 2.19", "H 2.61 -2.54 2.53", "H 4.75 -1.31 2.65", "H 4.77 1.17 2.71", "H 2.62 2.41 2.64", "H 0.48 1.19 2.53"], "nearest_atoms_of_the_slab": ["H 0.00 0.00 0.00", "H 1.36 -2.36 0.00", "H -1.35 -2.35 0.01", "H 1.36 2.35 0.01", "H 4.08 -2.35 0.01", "H 2.71 0.00 0.00", "H 4.06 2.34 0.01", "H 5.42 -0.01 0.01", "H -2.68 0.00 0.02", "H 0.02 -4.67 0.02", "H -1.33 2.32 0.02", "H 2.71 -4.67 0.02", "Ru 0.01 -1.56 -1.02", "H 2.72 4.67 0.02", "H 6.76 -2.34 0.02", "H 6.75 2.33 0.02", "Ru 1.37 0.78 -1.02", "Ru 2.71 -1.56 -1.02", "Ru 4.06 0.77 -1.01", "Ru -1.34 0.78 -1.02", "Ru 1.36 -3.90 -1.02", "Ru 2.71 3.11 -1.02", "Ru 5.41 -1.56 -1.02", "Ru -2.69 -1.56 -1.02", "Ru -1.33 -3.90 -1.02"]}}, "as_the_other_functionals_relaxed_it": {"rev-vdW-DF2": {"lattice_longer_by_percent": 0.5, "distance_from_its_N_to_Ru_ang": 3.55}, "vdW-DF2": {"lattice_longer_by_percent": 3.6, "distance_from_its_C_to_Ru_ang": 3.85}}, "orbital_levels_from_the_vacuum_eV": {"about": "An empty level within 1.2 eV of the vacuum is left out.", "r²SCAN+rVV10": {"free_adsorbate": {"highest_filled": -5.13}}}, "runs_below": "They are those on the slab with its adsorbate, and any that ran out of memory. The references' had like inputs, and are left out with their warnings. The first steps were stopped after six on purpose, which the DFT code can call a failure.", "run_times": ["relaxations with a learned potential, and not DFT (94 atoms): 32 s on one shared H100.", "search for poses with the learned potential PET-MAD-S 1.6.0 and D3 (94 atoms): 1,717 s on 16 vCPUs (AMD EPYC).", "r²SCAN+rVV10 first steps from several poses in the DFT code, 3 runs (94 atoms): 656 to 1,175 s each on 8 vCPUs (AMD EPYC).", "r²SCAN+rVV10 relaxation, 4 runs (94 atoms): 104 to 800 s each on 8 vCPUs (AMD EPYC).", "r²SCAN+rVV10 single point, 2 runs (94 atoms): 502 to 554 s each on 8 vCPUs (AMD EPYC).", "rev-vdW-DF2 relaxation (94 atoms): 707 s on 8 vCPUs (AMD EPYC).", "rev-vdW-DF2 single point (94 atoms): 131 s on 8 vCPUs (AMD EPYC).", "vdW-DF2 relaxation (94 atoms): 480 s on 8 vCPUs (AMD EPYC).", "vdW-DF2 single point (94 atoms): 126 s on 8 vCPUs (AMD EPYC)."]}